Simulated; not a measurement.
{"formula": "Cr3P", "space_group": "Pm-3n", "property": "magnetic ordering temperature, exchange couplings and magnons", "method": {"name": "r²SCAN linear response, with a classical Monte Carlo", "program": "The DFT code and UppASD 6.0.2"}, "notes": ["The spins are turned slightly, with all the electrons free to relax, and the energy is mapped on E = −Σ J e·e over pairs of unit vectors, so a positive J favours parallel spins.", "The response is on a k-mesh of 1,331 points, with 92 empty bands and a smearing of 0.1 eV.", "The model leaves out anisotropy, which can hold a collinear order against a small gain.", "The Curie–Weiss temperature is much rougher than an ordering temperature, and can have the wrong sign where couplings compete.", "A coupling's neighbours are the number of such pairs that an atom of its first site has, on average.", "The remaining notes are on the crystal's structure and ground state.", "r²SCAN puts the magnetic metals Cr, Fe and Co too low in energy beside many of their compounds, so one that has been made can seem unstable, most of all where that element is among its competing phases."], "caution": "Some of these results are doubtful; see the notes after them.", "values": {"neel_temperature_K": null, "mean_field_temperature_K": null, "curie_weiss_temperature_K": -133, "model_keeps_the_order": false, "magnon_bandwidth_meV": null, "mean_spins_with_what_they_induce_μB": {"Cr": 0.28}, "chief_couplings": [{"pair": "Cr–Cr", "distance_Å": 2.21, "neighbours": 2, "spins": "opposed", "J_meV": -6.07}, {"pair": "Cr–Cr", "distance_Å": 2.71, "neighbours": 8, "spins": "half opposed", "J_meV": -1.21}, {"pair": "Cr–Cr", "distance_Å": 4.14, "neighbours": 16, "spins": "half opposed", "J_meV": -0.42}, {"pair": "Cr–Cr", "distance_Å": 4.43, "neighbours": 2, "spins": "parallel", "J_meV": 0.49}, {"pair": "Cr–Cr", "distance_Å": 4.43, "neighbours": 4, "spins": "parallel", "J_meV": -0.17}, {"pair": "Cr–Cr", "distance_Å": 4.95, "neighbours": 4, "spins": "opposed", "J_meV": -0.29}, {"pair": "Cr–Cr", "distance_Å": 4.95, "neighbours": 4, "spins": "opposed", "J_meV": -0.07}, {"pair": "Cr–Cr", "distance_Å": 5.19, "neighbours": 8, "spins": "half opposed", "J_meV": -0.21}]}, "structure": {"cell": {"a": 4.425}, "sites": [["Cr", "6c", 0.25, 0, 0.5], ["P", "2a", 0, 0, 0]], "relaxed_in": "r²SCAN", "starting_structure": "a calculated one from the Alexandria database"}, "ground_state": {"method": "r²SCAN", "program": "dft", "energy_above_hull_meV_per_atom": 128, "magnetic_order": "antiferromagnetic", "kind_of_order_is_decided_in_this_method": false}, "notes_on_the_results": {"notes": ["With all its spins parallel, the crystal lies 0.16 meV per spin above this order in r²SCAN, which is far less than in the model. So its spins don't follow the model, and none of these values can be relied on.", "In this calculation it is a metal.", "All of one atom's couplings add up to: Cr +12.4 meV. In such a sum each counts as positive where it favours this order. The model fades them out between 7 and 14 Å, and each sum is of the faded ones, though the chief couplings are given whole. Pairs that the crystal's symmetry relates have different couplings in this order, which no Heisenberg model on a rigid lattice would give. The couplings are therefore averaged, and then add up to: Cr +11.7 meV. In the model, parallel spins lie 23 meV per spin above this order, with the structure held.", "Cooled in UppASD, the model ends in a spiral or canted state, 1.2 meV per spin below this order. That gain is 17.5% of the cooled state's energy. In that state the Cr–Cr pairs at 2.71 Å that are parallel in this order have a mean cosine of 0.00, and the Cr–Cr pairs at 2.71 Å that are opposed in this order have a mean cosine of 0.00. That is for the averaged couplings. With those that were calculated, a small turn lowers this order's energy.", "In a classical Monte Carlo (UppASD) the cooled state orders at 22 K, against 55 K in mean field. Since that state isn't the collinear order that was calculated, neither of its temperatures is given as a value. Couplings from small turns may not hold so far from the calculated order, so they suggest only that turning some spins would lower it. Moments this small change their size as they turn, which the model leaves out, so the temperatures may be wrong by a factor of two or more.", "The remaining notes are on the crystal's structure and ground state.", "Another structure of this formula, one built by analogy with a form of V₃P, in space group P4_2/n, lies 84 meV per atom below the crystal.", "Another structure of this formula, one from the Materials Project in space group I-4, lies 79 meV per atom below the crystal.", "The magnetic order is undecided, since the lowest states are too close to rank with confidence. DFT often gives a metal weak moments that the real one lacks, so this one's may not be real."]}, "run_times": {"this_property": ["r²SCAN single point (8 atoms, 256 k-points, spin-polarised, light settings): 14 s on 4 vCPUs (AMD EPYC).", "r²SCAN single point with exchange couplings (8 atoms, 11×11×11 k-mesh, spin-polarised): 34 min on 16 vCPUs (AMD EPYC).", "UppASD, classical Heisenberg Monte Carlo temperature scan with the model's ground state (6 spins and 2,400 couplings per cell, supercells of some thousands of spins): 56 s on 16 vCPUs (AMD EPYC).", "Together these used 9.5 vCPU-hours."]}}